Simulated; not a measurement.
{"formula": "Rb2SrUTe4", "space_group": "P2/m", "property": "orbital make-up of the electronic states", "method": {"name": "r²SCAN+rVV10, with Löwdin's projections of the states", "program": "our DFT code", "known_error": "In our tests on 61 crystals, our DFT code and VASP agreed within 0.05 eV on a centre and 1 point on a share nine times in ten, but another choice of orbitals often changes a share by 10 to 60% of itself, and typically moves a centre by 0.1 eV, or by 0.3 for an early metal's d and 0.7 for a metal's p."}, "notes": ["Our DFT code projects the states on free atoms' orbitals, made orthogonal by Löwdin's method, and our own script averages over energy, so counts and shares are approximate.", "The remaining notes are on the crystal's structure and ground state.", "A partly filled 5f shell has several states in r²SCAN, and a calculation can end in one that is up to 0.1 eV per atom above the lowest, with another gap and another ranking of the magnetic orders.", "The ground state's moments on uranium are the spins alone, without the orbital moments that spin–orbit coupling brings. The real moments on uranium, and their order, may be quite different, or they may vanish.", "With spin–orbit coupling a gap in r²SCAN+rVV10 is usually too narrow, so it needn't be nearer the real one than the gap without.", "r²SCAN+rVV10 can choose the wrong magnetic order, or give one to a crystal that really has none."], "caution": "The crystal's structure or ground state is in some doubt; see the notes after the results.", "structure": {"cell": {"a": 8.087, "b": 4.673, "c": 8.795, "beta": 107.55}, "sites": [["Rb", "1a", 0, 0, 0], ["Rb", "1e", 0.5, 0.5, 0], ["Sr", "1f", 0, 0.5, 0.5], ["U", "1g", 0.5, 0, 0.5], ["Te", "2m", 0.2598, 0, 0.7077], ["Te", "2n", 0.2817, 0.5, 0.2961]], "relaxed_in": "r²SCAN+rVV10", "starting_structure": "a calculated one from the Alexandria database"}, "values": {"filled_shells": null, "shares_of_the_band_edges_percent": null}, "ground_state": {"method": "r²SCAN+rVV10", "program": "our DFT code", "energy_above_hull_meV_per_atom": 1, "magnetic_order": "ferromagnetic"}, "notes_on_the_results": {"notes": ["A run for this analysis departs from the ground state's: the bands overlap by at least 0.43 eV where they had a gap of 0.36, though this report still divides filled states from empty ones at the valence-band top. So one of the two isn't converged, or they are in different states. For that reason its figures, which follow, don't count as the crystal's values. Filled states per atom, of the shells that this analysis covers, with their centre, and in brackets their mean energies around the 10% and the 90% mark: Rb 4p, 6.0 electrons at −11.99 eV (−12.32 to −11.39); U 6d, 2.4 electrons at −3.71 eV (−10.82 to −2.12); U 5f, 3.5 electrons at −1.19 eV (−2.17 to −0.22); Te 5s, 1.8 electrons at −10.79 eV (−11.51 to −10.40); Te 5p, 4.9 electrons at −2.37 eV (−3.42 to −1.57). Energies are from the valence-band top, and states are counted down to −12 eV, or −17 for Rb 4p, U 6d, Te 5s and Te 5p. A shell may have gaps between its marks, and a little weight in a distant band can pull either one far out. The d shell of U is wide enough to take in part of its neighbours' states, so its count can be too high. In reality the 5f states of U are much changed by spin–orbit coupling and by correlation, which are left out, so their figures are only a rough guide.", "A run for this analysis departs from the ground state's: the bands overlap by at least 0.43 eV where they had a gap of 0.36, though this report still divides filled states from empty ones at the valence-band top. So one of the two isn't converged, or they are in different states. For that reason its figures, which follow, don't count as the crystal's values. States within 0.3 eV of the valence-band top: 66% U 5f, 27% Te 5p, 3% Sr 4d, 1% U 6d, 1% Te 5s and 3% in other orbitals. The highest filled state itself is 50% Te 5p and 48% U 5f. The d shell of Sr is wide enough to take in part of its neighbours' states, so its share can be too high. States within 0.3 eV of the conduction-band bottom: 80% U 5f, 15% Te 5p, 1% Sr 4d and 3% in other orbitals. The lowest empty state itself is 79% U 5f, 13% Te 5p and 6% Sr 4d. The analysis covers only Sr 4d, U 6d, U 5f, Te 5s and Te 5p, so any other shell, such as the s of Rb, Sr and U, counts among the other orbitals, however large its part. The other spin's edge lies 0.56 eV below the top and 1.11 eV above the bottom. The top and the bottom have the same spin. In reality the 5f states of U are much changed by spin–orbit coupling and by correlation, which are left out, so their figures are only a rough guide.", "The remaining notes are on the crystal's structure and ground state.", "In r²SCAN+rVV10, a gap as narrow as this crystal's is often half the real one, or less."]}, "run_times": {"this_property": ["Our DFT code, r²SCAN+rVV10 single point with density of states, 4 runs (8 atoms, 672-point k-mesh for the density of states, spin-polarised): from 1.7 min (96 k-points) to 3.2 min (270 k-points) on 16 vCPUs, summing to 9.9 min.", "Of these, the runs added for the analysis of the shells (methods run: r²SCAN+rVV10) used 71 vCPU-minutes.", "Of these, the runs added for the analysis of the band edges (methods run: r²SCAN+rVV10) used 87 vCPU-minutes.", "A calculation may also rest on runs that weren't added for it."]}}